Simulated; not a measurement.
{"formula": "Ag2GeSe2S", "space_group": "Cmc2_1", "property": "vacancy", "of": {"defect": "Ag vacancy", "charge": 0}, "method": {"name": "r²SCAN+rVV10 supercell, relaxed in a fixed cell", "program": "dft", "known_error": "In 25 pure metals the vacancy's energy was 0.3 eV from the measured one on average and up to 1.1 eV off, and five vacancies other than O's in compounds with a gap were 0.2 to 1.1 eV too low; no alloy or metallic compound was checked, and of magnetic compounds only two oxides, whose O vacancies were 0.3 and 0.9 eV too high."}, "notes": ["It is in a supercell of 72 atoms that repeats every 12.1 Å.", "In the compound the chemical potential of Ag is at most its element's, and wherever it is lower, the vacancy costs less by as much.", "This functional tends to spread holes that may really be localised, with a distortion and a deep level, and no starting structure was made to localise a single one.", "Only the neutral defect was calculated, though in a crystal with a gap a charged one may cost less.", "The remaining notes are on the crystal's structure and ground state.", "r²SCAN+rVV10 puts Cu's and Ag's filled d levels too high, so such a compound's gap is typically 0.6 to 1.1 eV too narrow, and can close."], "caution": "Some of these results are doubtful; see the notes after them.", "values": {"formation_energy_with_its_atom_put_in_its_element_eV": 0.47, "the_same_with_no_atom_moved_eV": 0.85, "element_as": "fcc Ag (space group Fm-3m)", "change_of_net_moment_muB": null}, "structure": {"cell": {"a": 12.096, "b": 7.22, "c": 6.564}, "sites": [["Ag", "8b", 0.1376, 0.1498, 0], ["Ge", "4a", 0, 0.3439, 0.475], ["Se", "8b", 0.1633, 0.1955, 0.3924], ["S", "4a", 0, 0.3657, 0.8344]], "relaxed_in": "r²SCAN+rVV10", "starting_structure": "a calculated one from the Alexandria database"}, "ground_state": {"method": "r²SCAN+rVV10", "program": "dft", "energy_above_hull_meV_per_atom": 31, "magnetic_order": "none"}, "notes_on_the_results": {"notes": ["Relaxing moves the nearest atoms: 1 S by 0.17 Å inwards; 3 Se by 0.18 to 0.39 Å inwards. The only distance that shortens by 0.4 Å or more, to under 3.6 Å, is Se–Se, from 3.97 to 3.53 Å.", "It has no moment in this cell, where both spins share an odd number of electrons equally, though a lone vacancy would have at least one unpaired. The crystal's gap in r²SCAN+rVV10 is 0.47 eV, and the vacancy leaves 1.0 holes in the valence band or near it. Electrons or holes crowd the band of so small a cell, and an estimate of that, 0.15 eV, has been taken off the energy. Even so, the vacancy's energy can lie 0.5 eV from a lone one's.", "A learned potential (PET-OMat) gave DFT its first guess, and found no other low minimum by pushing the atoms around this vacancy. From the undistorted crystal, DFT reached the same energy."]}, "run_times": {"this_property": ["The learned potential PET-OMat, relaxations of a supercell with a vacancy (71 atoms, 1 defect position): 79 s on 16 vCPUs (AMD EPYC).", "r²SCAN+rVV10 relaxation in a fixed cell, 3 runs (8 k-points): from 83 s (71 atoms, 6 steps) to 1.8 min (72 atoms, 6 steps) on 16 vCPUs (AMD EPYC), summing to 4.5 min.", "r²SCAN+rVV10 single point, 7 runs: from 40 s (71 atoms, 8 k-points) to 1.9 min (72 atoms, 3×3×3 k-mesh) on 16 vCPUs (AMD EPYC), summing to 10 min.", "r²SCAN+rVV10 single point, 2 runs (12 atoms): 14 s (48 k-points) and 31 s (162 k-points) on 4 vCPUs (AMD EPYC).", "Together these used 4.3 vCPU-hours.", "Its runs, timed or not, include those on the perfect crystal, but not any shared ones behind its element's energy."]}}